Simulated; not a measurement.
{"formula": "Pd5Al2Si", "space_group": "Pbam", "property": "orbital make-up of the electronic states", "method": {"name": "r²SCAN, with Löwdin's projections of the states", "program": "our DFT code", "known_error": "In our tests on 61 crystals, our DFT code and VASP agreed within 0.05 eV on a centre and 1 point on a share nine times in ten, but another choice of orbitals often changes a share by 10 to 60% of itself, and typically moves a centre by 0.1 eV, or by 0.3 for an early metal's d and 0.7 for a metal's p."}, "notes": ["Our DFT code projects the states on free atoms' orbitals, made orthogonal by Löwdin's method, and our own script averages over energy, so counts and shares are approximate.", "A shell's centre is the mean energy of the middle 80% of its filled states, over all its element's atoms, and its marks are the means around their 10% and 90% points. Its count includes its share of the bonds, so a formally empty shell has one too.", "Energies are from the Fermi level, and states are counted down to −12 eV, or −17 for Al 3p and Si 3p. A shell may have gaps between its marks, so its centre is a mean and needn't be a level. Weight in a distant band can pull a mark far out, and the centre too.", "Densities of states are of both spins, and are converged to about 5%, except beside narrow peaks and in dips. Those at the Fermi level are averaged over about 0.1 eV, so beside a steep edge they take in its tail.", "The rest of the states lies in shells that aren't named, such as most elements' outer s, or in no orbital, as between the atoms. Most metals' empty p shells aren't projected on, so their neighbours' counts and shares take in part of that weight."], "values": {"filled_shells": {"Pd 4d": {"electrons_per_atom": 9.3, "centre_eV": -3.86, "lower_mark_eV": -6.0, "upper_mark_eV": -2.0}, "Al 3p": {"electrons_per_atom": 2.1, "centre_eV": -4.19, "lower_mark_eV": -7.6, "upper_mark_eV": -0.6}, "Si 3p": {"electrons_per_atom": 2.7, "centre_eV": -4.78, "lower_mark_eV": -7.4, "upper_mark_eV": -1.1}}, "states_at_the_fermi_level_per_eV_per_atom": 0.35, "mean_states_per_eV_per_atom_in_ranges_from_the_fermi_level": {"−1.5 to 0 eV": 0.31, "−0.3 to 0 eV": 0.39, "0 to 0.3 eV": 0.31, "0 to 1.5 eV": 0.29}, "shares_at_the_fermi_level_percent": {"Pd 4d": 45, "Al 3p": 29, "Si 3p": 10, "the rest": 16}, "states_at_the_fermi_level_per_eV_per_atom_of_its_element": {"Pd 4d": 0.25, "Al 3p": 0.4, "Si 3p": 0.29}}, "structure": {"cell": {"a": 5.404, "b": 10.346, "c": 4.065}, "sites": [["Pd", "2a", 0, 0, 0], ["Pd", "4g", 0.1139, 0.2773, 0], ["Pd", "4h", 0.1766, 0.5995, 0.5], ["Al", "4h", 0.1379, 0.8519, 0.5], ["Si", "2c", 0, 0.5, 0]], "relaxed_in": "r²SCAN", "starting_structure": "a calculated one from the Alexandria database"}, "ground_state": {"method": "r²SCAN", "program": "our DFT code", "energy_above_hull_meV_per_atom": 30, "magnetic_order": "none"}, "notes_on_the_results": {"notes": ["Within 1.5 eV of the Fermi level the density of states, per eV and atom and averaged over about 0.1 eV, is highest (0.44) at the lower end of that range. Within 1.5 eV of the Fermi level it is lowest (0.18) at the upper end of that range."]}, "run_times": {"this_property": ["Our DFT code, r²SCAN single point with density of states (16 atoms, 252 k-points, 1,344-point k-mesh for the density of states): 46 s on 16 vCPUs (AMD EPYC)."]}}